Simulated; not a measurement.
{"formula": "Rb2NaMgCl5", "space_group": "Cmc2_1", "property": "refractive index and optical absorption", "method": {"name": "r²SCAN+rVV10 by independent particles, moved to HSE06's gap, without excitons, local fields, phonons or spin–orbit coupling", "program": "dft", "known_error": "In our tests on 54 crystals with direct gaps over 1.2 eV, it missed the refractive index measured below the gap by 3% on average, while Abbe numbers were about a quarter too high, and absorption near the edge was often only half the measured."}, "notes": ["The onsets rest on HSE06's gap, which is too narrow in such halides, and leave out excitons, which lower a real edge and so take back part of that error. In our tests on five, that gap lay from 1.5 eV under the measured edge of absorption to 0.3 above it.", "The remaining notes are on the crystal's structure and ground state.", "The gap of a halide in r²SCAN+rVV10 is typically 25 to 35% too narrow, by our tests."], "caution": "The crystal's structure or ground state is in some doubt; see the notes after the results.", "values": {"refractive_index_at_long_wavelengths": 1.61, "electronic_permittivity": 2.58, "refractive_index_at_589_nm": 1.63, "refractive_index_at_589_nm_by_polarisation": {"along a": 1.62, "along b": 1.63, "along c": 1.62}, "birefringence_at_long_wavelengths": 0.011, "birefringence_at_589_nm": 0.011, "abbe_number": 50, "onset_of_direct_absorption_at_1_per_μm_eV": 6.15, "onset_above_band_gap_eV": 0.27, "onset_of_direct_absorption_at_10_per_μm_eV": 7.25, "direct_absorption_at_589_nm_per_μm": 0, "efficiency_of_an_ideal_solar_cell_0.5_μm_thick_by_direct_absorption_percent": 0.0}, "structure": {"cell": {"a": 3.983, "b": 17.467, "c": 14.201}, "sites": [["Rb", "4a", 0, 0.0943, 0], ["Rb", "4a", 0, 0.1464, 0.3727], ["Na", "4a", 0, 0.4679, 0.2142], ["Mg", "4a", 0, 0.2135, 0.649], ["Cl", "4a", 0, 0.075, 0.6071], ["Cl", "4a", 0, 0.2722, 0.0303], ["Cl", "4a", 0, 0.3099, 0.2639], ["Cl", "4a", 0, 0.3538, 0.6777], ["Cl", "4a", 0, 0.4925, 0.8872]], "relaxed_in": "r²SCAN+rVV10", "starting_structure": "a calculated one from the Alexandria database"}, "ground_state": {"method": "r²SCAN+rVV10", "program": "dft", "energy_above_hull_meV_per_atom": 73, "magnetic_order": "none"}, "notes_on_the_results": {"notes": ["Every transition is moved up by 0.76 eV, which makes the least direct gap 5.88 eV, as in HSE06. That is also its band gap.", "The transition across r²SCAN+rVV10's least direct gap, at Γ, is weak: its Kane energy 2|p|²/m is 0.43 eV, as a mean over polarisations (1.3 along a, 0.00 along b and 0.00 along c). That is summed over the 2 transitions within about 0.03 eV of the lowest. The first transition at that point whose mean Kane energy is 1 eV or more lies 0.27 eV higher.", "Some polarisation reaches 1 per μm at 6.08 eV, and at 6.17 eV all of them do, a spread of 0.09 eV. By axis, it is first reached at 6.08 eV along a, 6.15 eV along b and 6.17 eV along c.", "Up to 13 eV, the mean ε₂, smoothed by 0.1 eV, has peaks of 3.1 at 9.1 eV, 3.8 at 10.1 eV and 3.8 at 11.9 eV.", "The remaining notes are on the crystal's structure and ground state.", "The crystal's relaxation moved far from the starting structure."]}, "run_times": {"this_property": ["HSE06 single point with band energies (18 atoms, 12 k-points, bands at 3 k-points): 23 s on 16 vCPUs (Intel Xeon).", "r²SCAN+rVV10 single point with independent-particle optics (18 atoms, 48 k-points, 24-point k-mesh for the optics, 160 bands, k·p interpolation between the k-points): 2.0 min on 4 vCPUs (Intel Xeon).", "r²SCAN+rVV10 single point with independent-particle optics (18 atoms, 48 k-points, 1 k-point for the optics, 49 empty bands): 84 s on 4 vCPUs (Intel Xeon).", "Together these used 20 vCPU-minutes."]}}